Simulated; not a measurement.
{"material": "amorphous SiO₂/largely crystalline HfO₂ with an oxide layer of 75% Dy and 25% Sn", "family": "dipole layers between amorphous silica and largely crystalline hafnia", "design": {"dopant": "Dy", "codopant": "Sn", "share": 25}, "added_cations_1e14_per_cm2": {"Dy": 5.44, "Sn": 1.81}, "method": "Learned potentials made this structure. NEP89 quenched the two films, and PET-MAD relaxed them, and then, with every mass set to 25 u, melted the middle of the stack at 5000 K, held it at 3200 K for 4.5 ps, cooled it to 1400 K in 9 ps and then to 100 K, and relaxed it. r²SCAN in our DFT code at 500 eV (PAW, Γ point, dipole correction) then relaxed it for up to 12 steps, towards 0.12 eV/Å. Atoms tagged 0 stayed where the potentials put them, and those tagged 2 moved as one body. The undoped stacks' and crystalline oxides' values were calculated beforehand in our DFT code, with the same PAW files. A threshold shift is the vacuum step of a blank, which is the same stack with a layer of HfO₂, less this stack's. The learned potential is poor for open 4f shells, so it melted Y in place of Dy, and only the DFT relaxation tells the two apart. There Dy is trivalent, with its 4f electrons held in the core, so their levels are left out of the gap.", "check_against_measurements": "This method missed its check: for six elements, differences between mean shifts were 0.32 V off, where 0.25 was allowed and predicting no change gives 0.44. That supports a large change's direction, and not its size. The other quantities are unchecked. Measured with Dy alone, in other stacks: about −0.25 V from a 1 nm cap, of which an unknown share reached the interface (Van Elshocht et al., Journal of Vacuum Science and Technology B 27, 209, 2009). No measured shift was compared for Sn.", "limits": "There is no silicon channel, gate metal or fixed charge, and the layer was put at the interface by hand. The potentials have no explicit long-range electrostatics. PET-MAD's energies favour large dipoles more than r²SCAN's do, so it probably exaggerates differences between layers. The slab's free faces can set its gap. The melt's height is fixed by an assumed volume for each oxide, which the added thickness mostly repeats.", "note": "This is one small glass. Its step scatters from glass to glass by 0.6 to 1.2 V, depending on the layer, so only the mean of many is a prediction. A state's shares are as our DFT code divides it among the atoms, and another division would give other shares.", "caution": "Some of these results are doubtful; see the notes after them.", "zero_of_the_shifts": "The blank only adds HfO₂ to HfO₂, which should shift nothing, yet its vacuum step lies 0.26 ± 0.05 V from that of the stack with no layer, for an unknown cause. So the zero of these shifts is unsure by about that much, and those from the blank were mostly more negative than the measured ones. This layer's mean shift is negative from the blank and positive from the stack with no layer, so the calculation doesn't show which way it moves a threshold.", "threshold_shift_of_all_cells_V": {"mean": -0.245, "standard_error": 0.073, "cells": 123, "mean_from_the_stack_with_no_layer": 0.01}, "r2SCAN": {"vacuum_step_hafnia_less_silica_eV": -0.924, "slab_gap_eV": 3.266, "highest_filled_state_shares": {"O": 0.95, "Si": 0.02, "Hf": 0.01, "Dy": 0.02, "Sn": 0.0}, "lowest_empty_state_shares": {"O": 0.58, "Si": 0.02, "Hf": 0.07, "Dy": 0.02, "Sn": 0.31}, "threshold_shift_V": -0.441, "largest_force_left_eV_per_angstrom": 0.074, "dopants": {"Dy": {"effective_coordination_number": 5.14, "oxygen_bond_angstrom": 2.259, "share_of_its_oxygens_on_Si": 0.65, "share_of_its_oxygens_on_Hf": 0.5}, "Sn": {"effective_coordination_number": 5.37, "oxygen_bond_angstrom": 2.077, "share_of_its_oxygens_on_Si": 0.33, "share_of_its_oxygens_on_Hf": 0.67}}, "Si_O_Si_bridges": 38, "oxygens_on_one_Si": 20, "O_O_bonds": 0}, "structure_from_the_learned_potentials": {"cell_angstrom": [10.5, 10.5, 29.0], "elements": "O O O O O Si Si O Si Si Si Si O O O O O O Si O O O Si O Si Si O Si Si O O O O O O Si O O O O Si O O O O Si Si Si O O O Si Si Si O O O O O O O Si O O O Si O O Si Si O O Hf O O O Hf Hf O O O O Hf O O Hf O O Hf O Hf O O O Hf O O O O O Hf Hf O O O O O O O Hf O O O O O O O Hf Hf Hf Hf O O O O O Hf O O Hf Hf O O Hf Hf O O Hf Hf O Hf Hf O O O Dy Dy Sn O O O Dy O O Dy O O Dy O O O Sn O Dy O", "tags": "000111011101001011000011101100111010001100010100101011000010011110001111122112112121112111222211122221122222211211121122211122222212112112111221111111111111111111111", "positions_angstrom": [[0.65, 7.372, 8.536], [7.923, 1.244, 8.765], [8.606, 9.774, 5.752], [2.874, 6.025, 11.3], [3.168, 10.121, 10.594], [8.071, 6.335, 9.838], [7.054, 9.508, 6.195], [4.501, 1.18, 12.291], [8.154, 2.803, 9.084], [6.828, 9.103, 12.596], [3.577, 5.791, 7.127], [0.424, 0.453, 15.358], [9.646, 9.429, 8.06], [1.666, 3.479, 5.2], [8.908, 7.739, 10.051], [0.365, 2.667, 7.298], [1.321, 4.216, 10.217], [5.537, 9.235, 11.562], [6.63, 6.561, 6.93], [2.725, 1.775, 6.822], [2.504, 6.864, 6.528], [7.392, 6.573, 8.375], [2.824, 4.957, 10.091], [1.122, 1.074, 11.412], [5.846, 9.749, 15.523], [6.426, 0.661, 8.502], [5.518, 0.618, 9.826], [10.253, 4.05, 10.721], [10.016, 9.482, 6.492], [9.395, 3.806, 5.428], [9.534, 2.732, 9.951], [9.258, 5.238, 10.117], [6.729, 5.796, 10.707], [0.58, 0.2, 6.309], [5.979, 9.188, 14.02], [1.262, 1.297, 7.312], [8.175, 3.65, 7.74], [7.003, 2.709, 5.501], [6.865, 3.317, 9.921], [2.567, 5.185, 16.245], [0.353, 3.848, 6.152], [1.536, 0.612, 8.74], [5.041, 6.431, 7.219], [4.331, 4.214, 10.152], [3.737, 4.37, 6.381], [0.992, 5.239, 16.568], [5.783, 1.675, 5.81], [3.136, 2.977, 5.816], [7.572, 7.674, 12.738], [4.432, 2.27, 5.083], [10.473, 1.305, 16.65], [7.929, 3.869, 6.154], [4.674, 0.042, 11.099], [1.626, 0.05, 10.268], [6.676, 9.743, 7.768], [6.801, 7.912, 6.025], [5.627, 1.62, 7.445], [6.175, 0.134, 5.369], [2.035, 0.626, 15.039], [0.434, 5.36, 6.768], [0.163, 8.031, 6.075], [10.16, 8.449, 9.262], [0.54, 9.304, 10.33], [7.944, 10.186, 12.231], [5.764, 0.878, 15.298], [0.928, 6.899, 6.981], [2.892, 5.455, 8.559], [7.207, 5.324, 6.043], [5.866, 4.322, 10.701], [2.548, 5.612, 12.889], [5.83, 3.972, 12.259], [9.966, 3.617, 12.245], [1.683, 0.436, 19.413], [1.644, 0.318, 21.904], [10.388, 8.423, 23.914], [6.866, 6.712, 20.326], [6.727, 7.108, 17.149], [3.391, 1.735, 22.387], [3.363, 1.531, 20.332], [1.784, 7.296, 18.221], [6.893, 0.365, 23.859], [4.726, 3.458, 17.136], [10.389, 6.983, 22.39], [4.942, 7.241, 18.156], [10.366, 1.231, 14.007], [8.553, 5.872, 19.579], [5.14, 8.098, 22.1], [2.307, 1.85, 18.063], [1.693, 5.938, 19.736], [0.028, 1.449, 20.092], [5.141, 9.571, 23.489], [8.652, 5.569, 21.904], [3.391, 0.365, 23.86], [8.638, 8.095, 22.102], [5.451, 0.106, 19.852], [10.227, 9.579, 19.048], [0.173, 3.986, 15.895], [6.887, 8.424, 23.917], [5.14, 2.849, 22.097], [6.892, 5.614, 23.859], [5.141, 4.32, 23.488], [9.892, 2.935, 17.654], [3.626, 9.697, 19.438], [10.394, 5.614, 23.864], [3.391, 5.616, 23.862], [3.392, 8.425, 23.915], [8.652, 0.318, 21.904], [1.643, 5.568, 21.905], [10.393, 0.363, 23.862], [5.131, 5.762, 19.749], [8.401, 1.521, 18.272], [8.641, 2.846, 22.102], [3.421, 6.899, 20.319], [3.183, 4.663, 19.357], [10.391, 9.343, 15.546], [1.64, 8.096, 22.104], [5.791, 6.298, 15.643], [3.858, 2.892, 18.931], [3.389, 6.986, 22.389], [6.888, 6.985, 22.39], [1.641, 9.57, 23.49], [8.703, 3.915, 19.222], [6.928, 1.567, 20.303], [0.645, 4.818, 18.169], [5.146, 0.322, 21.904], [10.393, 3.174, 23.911], [8.641, 9.569, 23.489], [6.889, 3.175, 23.913], [1.644, 2.846, 22.1], [1.643, 4.32, 23.489], [8.661, 0.252, 19.746], [3.393, 3.174, 23.914], [1.806, 9.736, 17.584], [6.945, 3.023, 18.363], [6.89, 1.736, 22.388], [10.341, 6.626, 20.239], [7.046, 9.546, 19.521], [8.644, 4.32, 23.489], [4.382, 4.637, 15.5], [6.796, 5.356, 18.238], [5.806, 2.316, 13.642], [10.392, 1.733, 22.388], [5.142, 5.571, 21.903], [5.568, 3.785, 19.709], [7.734, 2.161, 13.333], [6.429, 5.932, 13.45], [2.2, 2.003, 13.182], [3.399, 8.502, 17.879], [8.215, 3.389, 16.687], [0.29, 6.693, 16.135], [6.931, 8.997, 16.444], [8.862, 3.626, 14.538], [8.543, 5.69, 14.188], [3.89, 2.756, 14.625], [3.724, 1.25, 16.294], [4.37, 9.5, 16.316], [1.286, 6.532, 13.357], [9.32, 1.296, 12.071], [3.969, 5.758, 13.734], [6.237, 3.952, 14.717], [5.297, 1.375, 18.293], [0.073, 8.368, 17.453], [2.178, 4.044, 12.902], [9.96, 7.264, 14.065], [8.765, 7.196, 17.922]]}, "structure_after_r2SCAN": {"cell_angstrom": [10.5, 10.5, 29.0], "elements": "O O O O O Si Si O Si Si Si Si O O O O O O Si O O O Si O Si Si O Si Si O O O O O O Si O O O O Si O O O O Si Si Si O O O Si Si Si O O O O O O O Si O O O Si O O Si Si O O Hf O O O Hf Hf O O O O Hf O O Hf O O Hf O Hf O O O Hf O O O O O Hf Hf O O O O O O O Hf O O O O O O O Hf Hf Hf Hf O O O O O Hf O O Hf Hf O O Hf Hf O O Hf Hf O Hf Hf O O O Dy Dy Sn O O O Dy O O Dy O O Dy O O O Sn O Dy O", "tags": "000111011101001011000011101100111010001100010100101011000010011110001111122112112121112111222211122221122222211211121122211122222212112112111221111111111111111111111", "positions_angstrom": [[0.65, 7.372, 8.536], [7.923, 1.244, 8.765], [8.606, 9.774, 5.752], [2.933, 6.137, 11.217], [3.193, 10.152, 10.601], [8.1, 6.38, 9.822], [7.054, 9.508, 6.195], [4.558, 1.262, 12.261], [8.161, 2.804, 9.085], [6.898, 9.222, 12.5], [3.577, 5.791, 7.127], [0.665, 0.662, 15.316], [9.646, 9.429, 8.06], [1.666, 3.479, 5.2], [8.925, 7.78, 10.03], [0.365, 2.667, 7.298], [1.361, 4.249, 10.204], [5.558, 9.299, 11.532], [6.63, 6.561, 6.93], [2.725, 1.775, 6.822], [2.504, 6.864, 6.528], [7.392, 6.573, 8.375], [2.857, 4.992, 10.09], [1.198, 1.144, 11.392], [6.073, 9.922, 15.431], [6.426, 0.661, 8.502], [5.512, 0.67, 9.81], [10.293, 4.115, 10.689], [10.016, 9.482, 6.492], [9.395, 3.806, 5.428], [9.544, 2.782, 9.957], [9.295, 5.289, 10.08], [6.77, 5.838, 10.7], [0.58, 0.2, 6.309], [6.115, 9.311, 13.952], [1.262, 1.297, 7.312], [8.175, 3.65, 7.74], [7.003, 2.709, 5.501], [6.878, 3.341, 9.905], [2.835, 5.408, 16.14], [0.353, 3.848, 6.152], [1.536, 0.612, 8.74], [5.041, 6.431, 7.219], [4.361, 4.248, 10.15], [3.737, 4.37, 6.381], [1.269, 5.459, 16.489], [5.783, 1.675, 5.81], [3.136, 2.977, 5.816], [7.649, 7.806, 12.57], [4.432, 2.27, 5.083], [10.781, 1.53, 16.611], [7.929, 3.869, 6.154], [4.693, 0.1, 11.094], [1.655, 0.08, 10.272], [6.676, 9.743, 7.768], [6.801, 7.912, 6.025], [5.627, 1.62, 7.445], [6.175, 0.134, 5.369], [2.264, 0.813, 14.942], [0.434, 5.36, 6.768], [0.163, 8.031, 6.075], [10.188, 8.472, 9.263], [0.573, 9.326, 10.336], [7.949, 10.367, 12.131], [5.993, 1.041, 15.206], [0.928, 6.899, 6.981], [2.892, 5.455, 8.559], [7.207, 5.324, 6.043], [5.9, 4.371, 10.672], [2.73, 5.751, 12.827], [5.895, 4.04, 12.224], [10.064, 3.731, 12.225], [2.021, 0.768, 19.299], [1.99, 0.695, 21.776], [10.735, 8.8, 23.786], [7.208, 7.039, 20.2], [7.033, 7.29, 16.971], [3.738, 2.112, 22.259], [3.707, 1.866, 20.204], [2.094, 7.577, 18.093], [7.239, 0.742, 23.731], [5.044, 3.767, 17.032], [10.736, 7.36, 22.262], [5.287, 7.504, 18.026], [10.538, 1.367, 13.972], [8.889, 6.172, 19.48], [5.486, 8.475, 21.972], [2.615, 2.175, 17.944], [2.023, 6.243, 19.632], [0.364, 1.82, 19.92], [5.487, 9.948, 23.361], [8.998, 5.947, 21.776], [3.737, 0.743, 23.732], [8.984, 8.473, 21.974], [5.783, 0.454, 19.741], [10.565, 9.874, 18.983], [0.434, 4.212, 15.835], [7.233, 8.801, 23.789], [5.487, 3.226, 21.969], [7.238, 5.991, 23.731], [5.487, 4.698, 23.36], [10.212, 3.178, 17.613], [3.984, 10.012, 19.353], [10.74, 5.992, 23.736], [3.737, 5.993, 23.734], [3.738, 8.803, 23.787], [8.998, 0.695, 21.776], [1.989, 5.945, 21.777], [10.739, 0.741, 23.734], [5.469, 6.072, 19.642], [8.709, 1.784, 18.158], [8.988, 3.224, 21.974], [3.749, 7.263, 20.167], [3.522, 4.982, 19.301], [10.659, 9.557, 15.532], [1.986, 8.473, 21.976], [6.037, 6.469, 15.508], [4.172, 3.228, 18.788], [3.736, 7.363, 22.261], [7.235, 7.362, 22.262], [1.988, 9.948, 23.362], [9.038, 4.206, 19.143], [7.268, 1.917, 20.181], [0.978, 5.079, 18.101], [5.492, 0.699, 21.776], [10.739, 3.551, 23.783], [8.988, 9.947, 23.361], [7.236, 3.552, 23.785], [1.99, 3.224, 21.972], [1.99, 4.697, 23.361], [8.996, 0.548, 19.645], [3.74, 3.551, 23.786], [2.16, 10.038, 17.534], [7.269, 3.305, 18.281], [7.236, 2.114, 22.26], [10.677, 6.97, 20.113], [7.372, 9.882, 19.444], [8.991, 4.697, 23.361], [4.619, 4.827, 15.382], [7.146, 5.634, 18.147], [6.0, 2.457, 13.593], [10.739, 2.11, 22.26], [5.488, 5.948, 21.775], [5.878, 4.095, 19.595], [7.928, 2.327, 13.315], [6.625, 6.055, 13.33], [2.42, 2.117, 13.085], [3.725, 8.759, 17.852], [8.512, 3.654, 16.633], [0.566, 6.907, 16.075], [7.204, 9.192, 16.313], [9.064, 3.824, 14.495], [8.761, 5.91, 14.129], [4.106, 2.92, 14.573], [3.941, 1.417, 16.227], [4.622, 9.702, 16.245], [1.505, 6.686, 13.342], [9.434, 1.402, 12.079], [4.188, 5.922, 13.594], [6.49, 4.101, 14.628], [5.614, 1.687, 18.173], [0.376, 8.626, 17.411], [2.361, 4.182, 12.856], [10.23, 7.444, 14.086], [9.088, 7.495, 17.817]]}, "notes_on_the_results": {"known_limit": "Where our DFT code holds a lanthanide's 4f shell in the core, it uses pslibrary's PAW files with an added f projector. That projector was set by agreement with VASP, so a repeat in VASP isn't wholly independent. "}, "run_times": ["melt and quench of 2 cells with the learned potential PET-MAD, 64 runs (165 atoms): 2,145 to 5,283 s each on 4 vCPUs (AMD EPYC, Intel Xeon).", "r²SCAN relaxation in our DFT code, 126 runs (165 atoms): 118 to 1,327 s each on 16 vCPUs (AMD EPYC, Intel Xeon).", "HSE06 single point in our DFT code, 4 runs (165 atoms): 868 to 1,175 s each on 16 vCPUs (AMD EPYC, Intel Xeon)."]}